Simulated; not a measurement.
{"formula": "PdPb2", "space_group": "I4/mcm", "property": "sound speeds, the Debye temperature, and rough estimates of the thermal conductivity", "method": {"name": "Christoffel's equation for sound, starting from the crystal as relaxed in AM05", "program": "VASP 6.6.1", "run_in": "AM05", "by_quantity": ["Debye temperature, longitudinal speed of sound, transverse speed of sound: AM05, from the elastic constants"], "in_general": "The elastic constants, from strained cells in the ground state's own method, give the speeds and the Debye temperature. Cahill's model gives the conductivity of a glass, and Slack's formula a rough one for the crystal, with no scattering calculated and the anharmonicity guessed from Poisson's ratio. In our test on 51 measured crystals, with r²SCAN's elastic constants, Slack's was typically off by a factor of 2.6, either way. The ground state's own program gives the stresses. Our own scripts fit the elastic constants to them, and apply the published formulas."}, "structure": {"cell": {"a": 6.888, "c": 5.804}, "sites": [["Pd", "4a", 0, 0, 0.25], ["Pb", "8h", 0.1629, 0.6629, 0]], "relaxed_in": "AM05", "starting_structure": "a measured one from the Crystallography Open Database"}, "values": {"longitudinal_sound_speed_of_a_polycrystal_in_km/s": 2.93, "shear_sound_speed_of_a_polycrystal_in_km/s": 1.33, "Debye_mean_of_the_sound_speeds_in_km/s": 1.49, "highest_sound_speed_in_any_direction_in_km/s": 3.07, "lowest_sound_speed_in_any_direction_in_km/s": 1.12, "acoustic_impedance_of_a_polycrystal_in_MRayl": 36.8, "Debye_temperature_from_the_elastic_constants_in_K": 156, "least_lattice_thermal_conductivity_at_300_K_by_Cahill's_model_in_W/(m_K)": 0.38, "lattice_thermal_conductivity_at_300_K_by_Slack's_formula_in_W/(m_K)": null}, "notes_on_the_results": {"notes": ["Sound, from the elastic constants by VASP's AM05: in a polycrystal 2.93 km/s lengthwise and 1.33 in shear, from a bulk modulus of 77.9 GPa, a shear modulus of 22.3 GPa and a density of 12.56 g/cm³. Its acoustic impedance is 36.8 MRayl.", "The three waves' speeds in km/s are 3.06, 1.41 and 1.12 along a; 3.07, 1.12 and 1.12 along c. Over all directions they range from 1.12 to 3.07.", "Debye temperature: 156 K, from a mean speed of 1.49 km/s, which is over the single crystal's directions and weights the slowest waves most.", "Cahill's model gives 0.38 W/(m K) at 300 K for the conductivity that its lattice would have as a glass, which is roughly the least that it could have.", "In AM05 it is a metal, whose electrons carry and scatter heat, so Slack's estimate is left out."]}, "run_times": {"this_calculation": ["The learned potential PET-OMat, finite-difference Hessian to precondition DFT's relaxation, 4 runs (6 atoms): 7 to 8 s each on 4 vCPUs (Intel Xeon), summing to 29 s.", "VASP, AM05 relaxation in a fixed cell for the elastic constants, 4 runs (6 atoms, 12×12×12 k-mesh, 3 steps): 10 to 36 min each on 16 vCPUs, summing to 74 min.", "Together these used 20 vCPU-hours."]}}